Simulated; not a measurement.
{"material": "amorphous Mg₀.₆Hf₀.₄O₁.₄ on monolayer MoS₂", "family": "amorphous insulators on monolayer channels", "design": {"channel": "MoS2", "host": "Mg", "guest": "Hf", "share": 0.4, "nitrogen": 0}, "what": "one cell of amorphous Mg₀.₆Hf₀.₄O₁.₄", "formula": "Hf19Mg28O66", "method": "Quenched from the melt with the learned potential PET-MAD, which also gave the vibrations, and relaxed with its cell in r²SCAN (our DFT code). The gap with vibrations is from one snapshot, so its difference from the gap at rest is noisy. A gap is at Γ. It passes over one filled level for every 20 anions, and up to as many empty ones that are spread over fewer than ten atoms. The optical permittivity is from r²SCAN in VASP.", "check_against_measurements": {"summary": "This method failed its check, against 20 barriers for holes by photoemission on MoS₂ and WS₂ of one or more layers. A change of insulator was 1.31 eV off (root mean square), where 0.5 was allowed and predicting no change gives 1.28. The values were 1.0 eV off, and the worst, one each of TiO₂ and ZnO, 2.5 eV. Three changes of channel on silica were 0.95 eV off, against 0.57. Six conduction edges by internal photoemission were from 0.4 eV too low to 1.4 eV too high. These figures are from before hydrogen was tethered to the anions in the melt. The channel's gap, which the barrier for electrons subtracts, is unchecked, as are the density, the permittivity and the bonds.", "properties": {}}, "caveats": ["By our own rule, a cell is partly crystallised if its cations' strongest Bragg peak is over half a perfect crystal's. Glassy ones have 0.15 to 0.4 of it, and some lie between.", "The hybrid's gaps of these glasses can miss those of real films by about 2 eV either way. Silica's is 9.9 eV against a measured 8.9 (Afanas'ev and Stesmans, 2000)."], "quench_ps": 13.8, "partly_crystallised": false, "density_g_cm3": 6.107, "optical_permittivity_zz": 3.437, "gap_ev": {"r2scan": 4.086, "hse06": 5.091, "dielectric_dependent_pbe0": 6.21, "dielectric_dependent_pbe0_with_vibrations": 6.016}, "cations": {"Hf": {"anions_around": 6.158, "median_bond_angstrom": 2.117}, "Mg": {"anions_around": 4.75, "median_bond_angstrom": 2.033}}, "largest_force_left_ev_angstrom": 0.033, "structure_from_learned_potential": {"lattice_angstrom": [[11.175, 0.0, 0.0], [0.0, 11.175, 0.0], [0.0, 0.0, 11.175]], "sites_fractional": [["O", 0.6791, 0.0219, 0.2688], ["O", 0.8241, 0.1598, 0.9523], ["O", 0.2349, 0.2482, 0.9441], ["Hf", 0.5349, 0.1961, 0.6819], ["O", 0.6139, 0.3051, 0.1892], ["Mg", 0.2942, 0.937, 0.2726], ["Mg", 0.7663, 0.7937, 0.8469], ["O", 0.2207, 0.3905, 0.7478], ["Mg", 0.7423, 0.3787, 0.274], ["Mg", 0.3411, 0.9805, 0.6587], ["Mg", 0.6055, 0.9944, 0.9262], ["O", 0.3633, 0.2636, 0.1233], ["O", 0.0238, 0.4624, 0.6372], ["O", 0.8596, 0.3542, 0.4386], ["O", 0.3557, 0.6094, 0.7365], ["Mg", 0.103, 0.0675, 0.4437], ["Hf", 0.1653, 0.4263, 0.9166], ["Mg", 0.8381, 0.5586, 0.0521], ["O", 0.2408, 0.9421, 0.8129], ["Mg", 0.6577, 0.4462, 0.8548], ["O", 0.6372, 0.4641, 0.3952], ["Hf", 0.0612, 0.278, 0.6792], ["Hf", 0.0869, 0.8072, 0.4944], ["Hf", 0.1813, 0.57, 0.66], ["O", 0.5186, 0.3337, 0.8111], ["O", 0.4268, 0.1259, 0.342], ["O", 0.0847, 0.1092, 0.7544], ["O", 0.0055, 0.3328, 0.8521], ["Hf", 0.0625, 0.93, 0.7391], ["O", 0.7002, 0.953, 0.5155], ["O", 0.862, 0.2442, 0.1957], ["O", 0.053, 0.8767, 0.9288], ["Hf", 0.7318, 0.8591, 0.1691], ["O", 0.8221, 0.7112, 0.1453], ["O", 0.3906, 0.1312, 0.7742], ["O", 0.8214, 0.6, 0.4946], ["Mg", 0.026, 0.6951, 0.9486], ["O", 0.7758, 0.4585, 0.7273], ["Hf", 0.2026, 0.1831, 0.1184], ["O", 0.1019, 0.718, 0.1078], ["O", 0.8655, 0.6549, 0.893], ["Hf", 0.5588, 0.0081, 0.4097], ["O", 0.94, 0.1251, 0.3987], ["O", 0.3651, 0.384, 0.3406], ["O", 0.2282, 0.5322, 0.2172], ["Mg", 0.2998, 0.7734, 0.7835], ["Mg", 0.8153, 0.1219, 0.7759], ["Hf", 0.7911, 0.7931, 0.5086], ["Hf", 0.7333, 0.4429, 0.5587], ["O", 0.436, 0.8292, 0.6752], ["O", 0.9013, 0.211, 0.6558], ["O", 0.7547, 0.9193, 0.997], ["Mg", 0.2246, 0.8974, 0.9885], ["O", 0.1675, 0.9616, 0.5738], ["Hf", 0.3153, 0.2422, 0.4295], ["Mg", 0.4235, 0.2365, 0.9376], ["O", 0.9342, 0.7706, 0.3769], ["O", 0.4186, 0.6233, 0.3959], ["Mg", 0.9779, 0.5143, 0.4757], ["Mg", 0.3925, 0.4287, 0.7094], ["O", 0.5879, 0.8315, 0.8508], ["O", 0.1648, 0.2206, 0.5356], ["Mg", 0.6859, 0.2441, 0.0445], ["O", 0.1475, 0.7579, 0.6795], ["Mg", 0.5017, 0.1786, 0.1833], ["Hf", 0.0005, 0.285, 0.3177], ["O", 0.4853, 0.0502, 0.5723], ["O", 0.4612, 0.6042, 0.1407], ["O", 0.7735, 0.3954, 0.9901], ["O", 0.6705, 0.2646, 0.5715], ["O", 0.0769, 0.3221, 0.1495], ["Mg", 0.8136, 0.6374, 0.3079], ["O", 0.1701, 0.1785, 0.3096], ["Hf", 0.4733, 0.4727, 0.4624], ["O", 0.8758, 0.4938, 0.2291], ["Mg", 0.597, 0.9241, 0.6745], ["O", 0.0396, 0.1315, 0.0304], ["O", 0.2995, 0.4863, 0.5483], ["Mg", 0.3842, 0.4348, 0.163], ["O", 0.3256, 0.7798, 0.2137], ["O", 0.3011, 0.4936, 0.0016], ["O", 0.4479, 0.8863, 0.3662], ["Mg", 0.2343, 0.5304, 0.3877], ["Mg", 0.8203, 0.1927, 0.5116], ["O", 0.4288, 0.2997, 0.5614], ["O", 0.1332, 0.9073, 0.347], ["Hf", 0.9227, 0.9995, 0.9861], ["O", 0.0826, 0.4309, 0.3672], ["Mg", 0.8421, 0.0828, 0.2607], ["O", 0.6809, 0.763, 0.3422], ["O", 0.0073, 0.4865, 0.018], ["O", 0.5672, 0.8194, 0.1232], ["O", 0.1221, 0.6325, 0.4856], ["O", 0.9442, 0.8572, 0.5943], ["Mg", 0.9278, 0.5111, 0.7961], ["Hf", 0.4899, 0.7301, 0.2719], ["Mg", 0.233, 0.1174, 0.8346], ["Hf", 0.5332, 0.6783, 0.7228], ["O", 0.9079, 0.9511, 0.1674], ["Hf", 0.936, 0.2997, 0.0206], ["O", 0.3325, 0.7607, 0.9575], ["O", 0.5492, 0.1341, 0.014], ["Mg", 0.0182, 0.8239, 0.2267], ["O", 0.5598, 0.52, 0.619], ["O", 0.2549, 0.0129, 0.1152], ["O", 0.1089, 0.5825, 0.8339], ["Mg", 0.5128, 0.7195, 0.9873], ["Hf", 0.275, 0.6547, 0.0983], ["O", 0.8871, 0.9611, 0.8041], ["O", 0.6466, 0.0744, 0.7631], ["Mg", 0.057, 0.503, 0.1907], ["O", 0.5768, 0.5988, 0.8745], ["O", 0.6938, 0.7572, 0.6583]]}, "structure_after_r2scan": {"lattice_angstrom": [[10.968, 0.136, 0.107], [0.136, 11.191, -0.133], [0.107, -0.133, 11.365]], "sites_fractional": [["O", 0.6716, 0.0228, 0.2628], ["O", 0.8219, 0.1633, 0.9505], ["O", 0.2332, 0.2499, 0.95], ["Hf", 0.5293, 0.1946, 0.6799], ["O", 0.594, 0.3229, 0.1719], ["Mg", 0.2914, 0.9343, 0.2639], ["Mg", 0.7711, 0.7971, 0.8426], ["O", 0.2255, 0.3883, 0.7506], ["Mg", 0.7303, 0.3802, 0.2625], ["Mg", 0.3352, 0.9784, 0.6618], ["Mg", 0.6172, 0.0036, 0.917], ["O", 0.3648, 0.2518, 0.1269], ["O", 0.0236, 0.459, 0.6439], ["O", 0.8648, 0.351, 0.4457], ["O", 0.3538, 0.6055, 0.7304], ["Mg", 0.1076, 0.0641, 0.4427], ["Hf", 0.1685, 0.4283, 0.919], ["Mg", 0.84, 0.5619, 0.053], ["O", 0.238, 0.9364, 0.8165], ["Mg", 0.6558, 0.4501, 0.8525], ["O", 0.6327, 0.4516, 0.3953], ["Hf", 0.0677, 0.2747, 0.6847], ["Hf", 0.0885, 0.8045, 0.4924], ["Hf", 0.1777, 0.5695, 0.6626], ["O", 0.5185, 0.3338, 0.8106], ["O", 0.4361, 0.143, 0.3492], ["O", 0.0865, 0.1088, 0.7576], ["O", 0.0072, 0.3364, 0.8577], ["Hf", 0.0594, 0.9286, 0.7373], ["O", 0.6991, 0.9509, 0.5104], ["O", 0.8496, 0.2428, 0.1988], ["O", 0.0433, 0.8772, 0.9179], ["Hf", 0.7418, 0.8547, 0.169], ["O", 0.8588, 0.7165, 0.1512], ["O", 0.3872, 0.1303, 0.7799], ["O", 0.8192, 0.596, 0.4896], ["Mg", 0.0251, 0.6985, 0.9516], ["O", 0.772, 0.462, 0.7224], ["Hf", 0.2029, 0.1812, 0.1214], ["O", 0.1247, 0.7546, 0.0836], ["O", 0.8623, 0.6541, 0.8968], ["Hf", 0.5541, 0.0125, 0.4113], ["O", 0.9389, 0.12, 0.3964], ["O", 0.3583, 0.3993, 0.3342], ["O", 0.1761, 0.5989, 0.2392], ["Mg", 0.2968, 0.7691, 0.7864], ["Mg", 0.8174, 0.127, 0.7753], ["Hf", 0.7928, 0.792, 0.5068], ["Hf", 0.7296, 0.4393, 0.5561], ["O", 0.4345, 0.8257, 0.6768], ["O", 0.9049, 0.2132, 0.6577], ["O", 0.755, 0.9185, 0.0011], ["Mg", 0.2154, 0.8814, 0.9955], ["O", 0.1655, 0.9579, 0.5741], ["Hf", 0.3099, 0.2587, 0.4287], ["Mg", 0.4221, 0.2325, 0.9351], ["O", 0.9383, 0.7708, 0.3791], ["O", 0.4213, 0.6427, 0.4109], ["Mg", 0.9789, 0.5047, 0.4846], ["Mg", 0.3956, 0.4273, 0.7038], ["O", 0.5919, 0.8433, 0.846], ["O", 0.1632, 0.2179, 0.5352], ["Mg", 0.681, 0.2529, 0.0348], ["O", 0.1455, 0.7567, 0.6812], ["Mg", 0.5096, 0.1686, 0.1828], ["Hf", 0.9947, 0.2797, 0.3201], ["O", 0.4811, 0.0457, 0.5761], ["O", 0.4566, 0.5847, 0.1705], ["O", 0.7725, 0.4002, 0.9876], ["O", 0.6704, 0.2619, 0.5734], ["O", 0.069, 0.3177, 0.1546], ["Mg", 0.8257, 0.6378, 0.3093], ["O", 0.1714, 0.1757, 0.3096], ["Hf", 0.4661, 0.485, 0.4588], ["O", 0.8653, 0.4893, 0.2256], ["Mg", 0.5959, 0.9241, 0.6735], ["O", 0.04, 0.1321, 0.026], ["O", 0.2912, 0.4788, 0.5416], ["Mg", 0.4294, 0.412, 0.1643], ["O", 0.3484, 0.7881, 0.1964], ["O", 0.2957, 0.4815, 0.0271], ["O", 0.4472, 0.8929, 0.3606], ["Mg", 0.2238, 0.5345, 0.3849], ["Mg", 0.8243, 0.1893, 0.5165], ["O", 0.427, 0.2982, 0.5598], ["O", 0.137, 0.902, 0.3474], ["Hf", 0.9214, 0.0007, 0.9857], ["O", 0.0853, 0.4215, 0.3676], ["Mg", 0.8385, 0.0815, 0.2606], ["O", 0.6871, 0.7618, 0.3368], ["O", 0.0126, 0.4893, 0.0256], ["O", 0.5888, 0.7859, 0.1195], ["O", 0.1126, 0.6276, 0.4961], ["O", 0.9421, 0.8555, 0.5941], ["Mg", 0.924, 0.51, 0.7964], ["Hf", 0.4975, 0.7277, 0.2734], ["Mg", 0.228, 0.1083, 0.8509], ["Hf", 0.5342, 0.6769, 0.7167], ["O", 0.9129, 0.9536, 0.1644], ["Hf", 0.9366, 0.2991, 0.0208], ["O", 0.3381, 0.7491, 0.9553], ["O", 0.5537, 0.1353, 0.0116], ["Mg", 0.0244, 0.814, 0.2223], ["O", 0.5548, 0.5178, 0.6147], ["O", 0.2544, 0.0108, 0.1094], ["O", 0.1096, 0.5827, 0.8374], ["Mg", 0.5174, 0.741, 0.9711], ["Hf", 0.2822, 0.6502, 0.1061], ["O", 0.8795, 0.9632, 0.8021], ["O", 0.6484, 0.0784, 0.7575], ["Mg", 0.0493, 0.494, 0.1965], ["O", 0.575, 0.6061, 0.8679], ["O", 0.6937, 0.7555, 0.6534]]}, "run_times": ["r²SCAN and HSE06 on the channel in our DFT code, 2 runs (3 to 12 atoms): 8 to 30 s each on 16 vCPUs (AMD EPYC, Intel Xeon).", "melt, quench and vibrations of the glass with PET-MAD, 6 runs (113 atoms): 3,678 to 3,972 s each on 4 vCPUs (AMD EPYC).", "r²SCAN relaxation of the glass in our DFT code, 6 runs (113 atoms): 161 to 482 s each on 16 vCPUs (AMD EPYC, Intel Xeon).", "levels of the glass in our DFT code, once with HSE06 and twice with dielectric-dependent PBE0, 6 runs (113 atoms): 420 to 601 s each on 16 vCPUs (AMD EPYC).", "melt and quench of the film with PET-MAD, 16 runs (137 atoms): 1,039 to 3,076 s each on 4 vCPUs (AMD EPYC, Intel Xeon).", "relaxation of the sheet on the film with PET-MAD and D3, 16 runs (173 atoms): 224 to 671 s each on 4 vCPUs (AMD EPYC, Intel Xeon).", "r²SCAN+rVV10 relaxation of the stack in our DFT code, 16 runs (173 atoms): 75 to 170 s each on 16 vCPUs (AMD EPYC, Intel Xeon)."]}